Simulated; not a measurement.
{"formula": "NpB12", "space_group": "Fm-3m", "property": "Mössbauer parameters", "of": {"nucleus": "237Np"}, "method": {"name": "r²SCAN", "program": "dft", "known_error": "In our tests its isomer shifts missed 6 measured ones by 6 mm/s on average, of a range of 92."}, "notes": ["The parameters are for atoms at rest. They are calculated with harder PAW data than usual. Velocities are for the γ ray of 59.54 keV. The coupling is eQVzz, for the ground level's tabulated quadrupole moment Q of +3886 mb (Stone, IAEA, INDC(NDS)-0833, 2021).", "The isomer shift is against NpAl₂, from the density at the nucleus by a straight line that is fitted to the measured shifts of 6 sites. So few sites, of which only one is in a metal, make the known error itself unsure. The one of Np(VI) was missed by 16 mm/s when it was left out of the fit. We haven't compared this nucleus's calculated couplings with measured ones.", "Spin–orbit coupling is left out, which can move the gradients at and beside Np. In our tests it moved some heavy elements' by next to nothing, and Bi's in Bi₂Se₃ by over half.", "The gradients are those of the magnetic state, whose order, uneven filling of the orbitals or slight distortion can give a site a gradient or an asymmetry that the structure's symmetry forbids.", "The remaining notes are on the crystal's structure and ground state.", "A partly filled 5f shell has several states in r²SCAN, and a calculation can end in one that is up to 0.1 eV per atom above the lowest, with another gap and another ranking of the magnetic orders. In our tests, r²SCAN's volumes for metals with moments on uranium, plutonium or americium ran from 6% too small to 15% too large.", "The ground state's moments on neptunium are the spins alone, without the orbital moments that spin–orbit coupling brings. The real moments on neptunium, and their order, may be quite different, and in many such metals they vanish.", "DFT can miss strong correlation in the 5f bands of neptunium, so the real states at the Fermi level may be quite different.", "r²SCAN can give a metal moments that are too large, or that the real one lacks, and can choose the wrong order."], "structure": {"cell": {"a": 7.484}, "sites": [["Np", "4a", 0, 0, 0], ["B", "48i", 0.5, 0.1691, 0.1691]], "relaxed_in": "r²SCAN", "starting_structure": "a calculated one from the Materials Project"}, "values": {"sites": {"Np": {"isomer_shift_mm_per_s": 4, "quadrupole_coupling_mm_per_s": null}}}, "ground_state": {"method": "r²SCAN", "program": "dft", "energy_above_hull_meV_per_atom": 0, "magnetic_order": "ferromagnetic"}, "notes_on_the_results": {"notes": ["At Np the calculation gives a quadrupole coupling eQVzz of −12.25 mm/s, from Vzz = −6.26 along ⟨111⟩ and η = 0 (a coarser mesh of k-points changes it by 2.13 mm/s), with Vzz in 10²¹ V/m².", "No quadrupole coupling is given as a value, since the f shell may be partly filled, and this calculation can't be relied on for which of its orbitals are filled.", "No hyperfine field is given, since at Np it usually comes mostly from the 5f electrons' orbital moment, which needs spin–orbit coupling.", "The structure's symmetry would allow no gradient at Np, but the calculated crystal lies slightly off that symmetry, by too little to be shown."]}, "run_times": {"this_property": ["r²SCAN single point with electric field gradients, 2 runs (26 atoms, spin-polarised, 800 eV cutoff): 57 s (500 k-points) and 58 s (256 k-points) on 16 vCPUs (AMD EPYC)."]}}